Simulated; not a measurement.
{"formula": "Hf2Pt9Ag", "space_group": "P4/mmm", "property": "relaxed structure and formation energy", "method": {"name": "r²SCAN", "program": "our DFT code", "known_error": "On alloys and other crystals with few anions or none in our tests, it missed measured formation enthalpies by 0.05 eV per atom and volumes by 1.5% on average. Its competing phases and elements may have used any of our builds. Put on one zero, their energies agreed within 0.13 meV per atom in nine of ten, but about one magnetic run in fifty ended in another state."}, "notes": ["A learned potential took the relaxation's first steps, and DFT finished it. No distortion of lower symmetry was looked for, except any that an order of spins or orbitals brings, so the crystal may be unstable against one.", "The values with spin–orbit coupling rest on a further run, with no atom moved. All the others leave it out. In our tests on six compounds, our DFT code and VASP differed by 0.01 eV per atom on average in the coupling's effect on the formation energy.", "The hull is built from a list of measured and predicted phases of these elements, in the same method. Most of those were relaxed by a learned potential and then loosely by DFT, which in a few left the potential's cell as it was.", "In our tests the cohesive energies of 22 transition metals missed by 0.4 eV per atom on average, and a compound carries its elements' errors in proportion.", "The states at the Fermi level are averaged over about 0.1 eV.", "A label such as Pt1 counts that element's sites, in the structure's order.", "The formation energy is relative to hcp Hf, fcc Pt and fcc Ag.", "Our list of phases has no other structure of this formula, so none was compared."], "values": {"formation_energy_eV_per_atom": -0.787, "energy_above_hull_meV_per_atom": 8, "cohesive_energy_eV_per_atom": 6.35, "band_gap_eV": 0.0, "states_at_fermi_level_per_eV_per_atom": 0.69, "unenhanced_sommerfeld_coefficient_mJ_per_K2_per_mol_of_atoms": 1.63, "density_g_per_cm3": 19.27, "volume_Å3_per_atom": 15.95, "magnetic_order": "none", "formation_energy_with_spin_orbit_eV_per_atom": -0.759, "band_gap_with_spin_orbit_eV": 0.0, "states_at_fermi_level_with_spin_orbit_per_eV_per_atom": 0.7, "dimensions_of_bonding": 3, "is_polar": false, "nearest_neighbours_Å": {"Hf–Pt": 2.76, "Pt–Pt": 2.81, "Pt–Ag": 2.82}, "neighbours": {"Hf": "12 Pt (4 at 2.76, 4 at 2.83 and 4 at 2.87 Å) [cuboctahedron]", "Pt1": "4 Ag at 2.82 Å and 8 Pt at 2.85 Å [cuboctahedron]", "Pt2": "8 Pt (4 at 2.81 and 4 at 2.82 Å) and 4 Hf at 2.87 Å [cuboctahedron]", "Pt3": "8 Pt (4 at 2.81 and 4 at 2.82 Å) and 4 Hf at 2.83 Å [cuboctahedron]", "Pt4": "2 Hf at 2.76 Å, 8 Pt (6 at 2.82 and 2 at 2.85 Å) and 2 Ag at 2.85 Å [cuboctahedron]", "Ag": "12 Pt (4 at 2.82 and 8 at 2.85 Å) [cuboctahedron]"}, "shortest_distances_of_other_pairs_Å": {"Hf–Ag": 3.94, "Hf–Hf": 3.99, "Ag–Ag": 3.99}, "lowest_mixture_of_other_formulas": [{"formula": "HfPt3", "space_group": "P6_3/mmc", "share_of_atoms": 0.533, "formation_energy_eV_per_atom": -1.15, "structure_is_from": "the Materials Project"}, {"formula": "HfPt8", "space_group": "I4/mmm", "share_of_atoms": 0.3, "formation_energy_eV_per_atom": -0.561, "structure_is_by_analogy": true}, {"formula": "PtAg", "space_group": "R-3m", "share_of_atoms": 0.167, "formation_energy_eV_per_atom": -0.082, "structure_is_from": "the Materials Project"}], "energy_above_that_mixture_meV_per_atom": 8}, "structure": {"cell": {"a": 3.994, "c": 12}, "sites": [["Hf", "2g", 0, 0, 0.3283], ["Pt", "1c", 0.5, 0.5, 0], ["Pt", "2e", 0, 0.5, 0.5], ["Pt", "2h", 0.5, 0.5, 0.3351], ["Pt", "4i", 0, 0.5, 0.1696], ["Ag", "1a", 0, 0, 0]], "relaxed_in": "r²SCAN", "before_relaxation": {"source": "a calculated one from the Alexandria database", "space_group": "P4/mmm", "cell": {"a": 4.025, "c": 12.055}, "sites": [["Hf", "2g", 0, 0, 0.3284], ["Pt", "1c", 0.5, 0.5, 0], ["Pt", "2e", 0, 0.5, 0.5], ["Pt", "2h", 0.5, 0.5, 0.335], ["Pt", "4i", 0, 0.5, 0.1699], ["Ag", "1a", 0, 0, 0]]}}, "notes_on_the_results": {"notes": ["The relaxed crystal is itself among the listed phases, one from Alexandria.", "No lower state came from starting with parallel or opposed spins."]}, "run_times": {"relaxation_and_ground_state": ["The learned potential PET-MAD, first guess at the structure, which DFT may not use (12 atoms): 12 s on 4 vCPUs (AMD EPYC).", "Our DFT code, r²SCAN single point, 17 runs (12 atoms): from 11 s (243 k-points, light settings) to 38 s (243 k-points, spin-polarised, light settings) on 4 vCPUs (AMD EPYC), summing to 6.3 min.", "Our DFT code, r²SCAN single point, 3 runs (spin-polarised, light settings): from 10 s to 25 s (both of those: 12 atoms, 243 k-points) on 16 vCPUs (AMD EPYC), summing to 59 s.", "Our DFT code, r²SCAN relaxation, 2 runs (12 atoms, 4 steps): 11 s (196 k-points) and 11 s (486 k-points) on 16 vCPUs (AMD EPYC).", "Our DFT code, r²SCAN single point with band energies (12 atoms, 256 k-points, bands at 126 k-points): 14 s on 16 vCPUs (AMD EPYC).", "Our DFT code, r²SCAN single point with density of states (12 atoms, 150 k-points, 1,200-point k-mesh for the density of states): 11 s on 16 vCPUs (AMD EPYC).", "Our DFT code, r²SCAN+SOC single point with density of states (12 atoms, 150 k-points, 1,200-point k-mesh for the density of states): 47 s on 16 vCPUs (AMD EPYC).", "Together these used 67 vCPU-minutes."]}}